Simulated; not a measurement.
{"formula": "HfGeTe", "space_group": "P4/nmm", "property": "Seebeck coefficient against doping and temperature", "of": {"carriers": "electrons"}, "method": {"name": "Boltzmann equation at a constant relaxation time, on HSE06's bands with spin–orbit coupling, as our own script fitted them to its levels and r²SCAN's", "program": "The DFT code and BoltzTraP2 26.3.1", "known_error": "In our tests on five undoped semimetals at 300 K, it had the wrong sign in two, and missed the measured coefficients by 8 to 79 μV/K, while it gave another, Fe₂VAl, a false gap of about 1 eV. In later tests with the DFT code on ScAs and WSi₂, whose bands overlap by over 1 eV, it had the right signs, and missed their small coefficients by up to 7 μV/K. Our only test on a doped crystal whose bands overlap by over 0.1 eV in r²SCAN was Cu₃SbSe₄, which is really a semiconductor, and there it missed measured coefficients by up to 370 μV/K. Our checks add no k-points between the lines that a note describes, so a value can occasionally be off by several times what they show, above all where many bands cross near an edge, as in a supercell."}, "notes": ["Each mass is that of one parabolic band with as many electrons and the same conductivity or Seebeck coefficient. Those are of the electrons alone, and count the undoped crystal's own among them.", "The values without an axis are for grains of all orientations side by side.", "While one sign of carrier conducts, the coefficient depends on how the relaxation time changes with energy, and not on its length. The second set of values has scattering in proportion to the density of states, which in doped crystals missed measurements by more, nearly always falling short, and sometimes had the wrong sign. Among undoped semimetals it had the measured sign in CoSi, NbP, NbAs, TaAs and ScAs, but on r²SCAN's bands not in Fe₂VAl.", "Doping only moves the Fermi level in the static crystal's bands, which is crude at 10²¹ per cm³. Phonon drag and polarons are left out, and whether the crystal can be so doped or so heated isn't calculated."], "caution": "Some of these results are doubtful; see the notes after them.", "values": {"net_doping_per_cm3": [1e+18, 1e+19, 1e+20, 1e+21], "seebeck_coefficient_microvolt_per_K": {"300 K": [2, 2, 2, 2], "600 K": [2, 2, 2, 5], "900 K": [4, 4, 4, 6]}, "seebeck_coefficient_with_scattering_by_density_of_states_microvolt_per_K": {"300 K": [7, 7, 7, 6], "600 K": [12, 12, 12, 12], "900 K": [17, 17, 17, 18]}, "seebeck_coefficient_by_axis_microvolt_per_K": {"a": {"300 K": [2, 2, 2, 3], "600 K": [2, 2, 3, 5], "900 K": [5, 5, 5, 7]}, "c": {"300 K": [-7, -7, -7, -5], "600 K": [-14, -14, -13, -10], "900 K": [-18, -18, -18, -16]}}, "conductivity_over_relaxation_time_1e18_per_ohm_m_s": {"300 K": [280, 280, 280, 270], "600 K": [280, 280, 280, 270], "900 K": [280, 280, 280, 270]}, "conductivity_over_relaxation_time_by_axis_1e18_per_ohm_m_s": {"a": {"300 K": [420, 420, 410, 400], "600 K": [410, 410, 410, 400], "900 K": [410, 410, 410, 400]}, "c": {"300 K": [22, 22, 23, 25], "600 K": [22, 22, 22, 25], "900 K": [22, 22, 22, 25]}}, "undoped_seebeck_coefficient_microvolt_per_K": {"300 K": 2, "600 K": 2, "900 K": 4}, "undoped_seebeck_coefficient_with_scattering_by_density_of_states_microvolt_per_K": {"300 K": 7, "600 K": 12, "900 K": 17}, "undoped_seebeck_coefficient_by_axis_microvolt_per_K": {"a": {"300 K": 2, "600 K": 2, "900 K": 5}, "c": {"300 K": -7, "600 K": -14, "900 K": -18}}, "undoped_conductivity_over_relaxation_time_1e18_per_ohm_m_s": {"300 K": 280, "600 K": 280, "900 K": 280}, "undoped_conductivity_over_relaxation_time_by_axis_1e18_per_ohm_m_s": {"a": {"300 K": 420, "600 K": 410, "900 K": 410}, "c": {"300 K": 22, "600 K": 22, "900 K": 22}}, "undoped_carriers_of_each_sign_per_cm3": {"300 K": 8.2e+20, "600 K": 8.4e+20, "900 K": 8.8e+20}, "fermi_level_above_the_conduction_band_bottom_eV": {"300 K": [0.34, 0.34, 0.35, 0.47], "600 K": [0.34, 0.34, 0.35, 0.47], "900 K": [0.33, 0.34, 0.35, 0.46]}, "conductivity_mass_in_electron_masses": {"300 K": [0.19, 0.19, 0.2, 0.28], "600 K": [0.2, 0.2, 0.21, 0.28], "900 K": [0.22, 0.22, 0.23, 0.29]}, "seebeck_mass_in_electron_masses": {"300 K": [null, null, 0.47, 0.48], "600 K": [0.59, 0.59, 0.57, 0.52], "900 K": [0.64, 0.64, 0.63, 0.57]}, "overlap_of_these_bands_eV": 0.78}, "structure": {"origin_choice": 2, "cell": {"a": 3.731, "c": 10.238}, "sites": [["Hf", "2c", 0.25, 0.25, 0.2075], ["Ge", "2a", 0.75, 0.25, 0], ["Te", "2c", 0.25, 0.25, 0.6617]], "relaxed_in": "r²SCAN", "starting_structure": "a measured one from the Crystallography Open Database"}, "ground_state": {"method": "r²SCAN", "program": "dft", "energy_above_hull_meV_per_atom": 0, "magnetic_order": "none"}, "notes_on_the_results": {"notes": ["The bands are r²SCAN's, corrected by a fit to HSE06's own levels at 40 k-points. Near the edges the fit misses a point that is left out of it by about 4 meV, on average.", "The bands have an overlap of 0.78 eV, against an overlap of 0.70 eV in r²SCAN with spin–orbit coupling. A narrow gap or an overlap can change much with the method, and these results with it.", "Within 0.3 eV of their bottom, the conduction bands have minima at a point near k = (0.46, 0, 0.5) (4 valleys) and at a point near k = (0.46, 0.03, 0) (8 valleys, 0.13 eV higher). Here k is in the reciprocal axes of the conventional cell. Valleys with a barrier of under 15 meV between them count as one. Where two bands cross, the interpolation can make the crossing look like a valley.", "The sums count the calculated bands' states within 1.2 eV of the band edges, with BoltzTraP2's limit on the Fermi function's argument (fd._FD_XMAX) set to 60. For the second set, our script finds the mean squared velocity at each energy in bins of 0.005 meV, on up to eight randomly shifted k-meshes.", "BoltzTraP2 interpolated the bands from 1,813 k-points that symmetry leaves distinct, and misses further points in and around the overlap by about 3 meV. The crystal's lattice planes lie up to 10.2 Å apart, so each k-point near a band edge was put on a line of 16 across the zone, at right angles to those planes. As a check, the sums were repeated with lines of half as many, and with a Fourier series that is smoother from one line to the next, and on a coarser mesh of the interpolated bands, each time with other random shifts. That changes the given tables of Seebeck coefficients and conductivities by 2% or less, with a coefficient's size taken as at least 86 μV/K and at most 500. Any that it changes by over 5%, or doesn't give, is null, as is an axis's coefficient wherever its conductivity is. So is any mass or power factor that rests on one, or itself changes by over 10%, or whose best doping isn't settled.", "If the real crystal has a gap, even HSE06 may leave it too narrow or closed, since the structure was relaxed without one, which can move the bonds that set it.", "The undoped crystal's own electrons and holes change the coefficient by 10 μV/K or more up to 10²¹ per cm³ at 300 K, up to 10²¹ at 600 K and up to 10²¹ at 900 K, and the second set's often at heavier doping and lower temperature too. Those values, of which some even have their sign reversed, hang on the overlap, and on giving electrons and holes the same relaxation time.", "The undoped values hang on the overlap, and the coefficient above all on the assumption that electrons and holes have the same relaxation time.", "No doping that was calculated gives the coefficient the carriers' own sign, so they have no power factor.", "The remaining notes are on the crystal's structure and ground state.", "The crystal's relaxation moved far from the starting structure.", "Its volume ends 12% larger and its cell's c ends 20% longer than in the measured structure from which it began, which is beyond the usual error."]}, "run_times": {"this_property": ["r²SCAN+SOC single point with band energies, 19 runs (6 atoms, 384 k-points): from 15 s (bands at 72 k-points) to 72 s (bands at 128 k-points) on 16 vCPUs, summing to 8.5 min.", "Gaussian-process model of a hybrid's correction to the bands, 3 runs: 1 s each on 4 vCPUs (AMD EPYC), summing to 3 s.", "HSE06+SOC single point with band energies, 2 runs (6 atoms, 36 k-points, light settings): 5.0 min (bands at 12 k-points) and 7.3 min (bands at 18 k-points) on 16 vCPUs (AMD EPYC).", "BoltzTraP2, band interpolation and Boltzmann transport, 4 runs (6 atoms, 7 bands): from 34 s to 71 s (both of those: 1,813 irreducible k-points) on 4 vCPUs (AMD EPYC), summing to 3.4 min.", "BoltzTraP2, band interpolation and search for valleys (6 atoms, 7 bands, 675 irreducible k-points): 16 s on 4 vCPUs (AMD EPYC).", "Together these used 5.8 vCPU-hours."]}}